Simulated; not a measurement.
{"material": "amorphous Al₂Be₂O₅ on 4H-SiC", "family": "amorphous insulators on GaN and silicon carbide", "design": {"channel": "4H-SiC", "host": "Al", "guest": "Be", "share": 0.5, "nitrogen": 0}, "what": "one periodic stack of amorphous Al₂Be₂O₅ and 4H-SiC(0001), with two interfaces", "formula": "Al28Be28C120H24O82Si120", "method": "Quenched from the melt with the learned potential PET-MAD, and partly relaxed in r²SCAN with the channel's inner planes held. The barriers use this stack's line-up, HSE06 edges for the channel, and dielectric-dependent PBE0 edges for the vibrating glass. The channel is two mirrored halves, whose backs are capped with hydrogen and face each other across a gap.", "check_against_measurements": {"summary": "Barriers for holes were compared with 18 photoemission values from three groups, mostly of simple oxides on GaN. A change of insulator within one group's values was 0.63 eV off, against 1.03 eV for predicting no change, but among the metal oxides alone it was hardly better than predicting no change. Barriers for electrons failed the same check (1.6 eV off, no better than no change), and oxynitrides, the interface's own dipole and the other properties are unchecked.", "properties": {"barrier for holes": {"bar": "missed, with an error in a change of 0.63 eV, where 0.5 was allowed and predicting no change gives 1.03", "least_change_taken_as_resolved": "0.65 eV"}}, "failed": {"barrier for electrons": "an error in a change of 1.63 eV, against a bar of 0.50 and 1.60 for predicting no change"}}, "known_limit": "Against 12 measured cases on GaN and SiC, ten of this method's conduction edges were within about 0.8 eV, as often high as low. MgO's was about 3 eV too low, and that of an oxide of Al and Ti 1.5 eV too high. So a change in the barrier for electrons between insulators was no better than predicting none.", "caveats": ["By our own rule, a cell is partly crystallised if its cations' strongest Bragg peak is over half a perfect crystal's. Glassy ones have 0.15 to 0.4 of it, and some lie between.", "The hybrid's gaps of these glasses can miss those of real films by about 2 eV either way. Silica's is 9.9 eV against a measured 8.9 (Afanas'ev and Stesmans, 2000), and MgO's barriers on GaN are 2.3 eV for holes and 0.1 for electrons, against a measured 1.2 and 2.8 (Supardan and colleagues, 2019)."], "against_photoemission": "This very pair wasn't compared. In the check's Al₂O₃ on 4H-SiC, the insulator's conduction edge over the channel's valence edge is 0.82 eV below one group's measured value, and the barrier for holes is 0.71 eV above one group's measured value. In the check's Al₂Hf₂O₇ on 4H-SiC, the insulator's conduction edge over the channel's valence edge is 0.24 eV below one group's measured value, and the barrier for holes is 1.01 eV above one group's measured value. This design may miss by another amount.", "quench_ps": 13.8, "partly_crystallised": false, "strongest_bragg_peak_of_the_cations": 0.157, "barriers_ev": {"electrons": 1.816, "holes": 2.71}, "r2scan_gap_at_one_k_point_ev": 1.559, "largest_force_left_ev_angstrom": 0.05, "structure_from_learned_potential": {"lattice_angstrom": [[9.228, 5.328, 0.0], [-9.228, 5.328, 0.0], [0.0, 0.0, 46.136]], "sites_fractional": [["Si", 0.9984, 0.5042, 0.5923], ["Si", 0.1643, 0.8406, 0.5933], ["Si", 0.9953, 0.0064, 0.5951], ["Si", 0.1678, 0.3434, 0.5962], ["Si", 0.3302, 0.6741, 0.5941], ["Si", 0.3357, 0.1765, 0.5961], ["Si", 0.5034, 0.5039, 0.593], ["Si", 0.6631, 0.83, 0.594], ["Si", 0.4974, 0.0033, 0.5927], ["Si", 0.6635, 0.3336, 0.5939], ["Si", 0.8324, 0.6675, 0.5937], ["Si", 0.8236, 0.1641, 0.5949], ["C", 0.1652, 0.672, 0.5795], ["C", 0.3323, 0.0065, 0.5807], ["C", 0.1664, 0.1736, 0.5824], ["C", 0.3343, 0.5069, 0.5815], ["C", 0.4978, 0.836, 0.5807], ["C", 0.5002, 0.3369, 0.5797], ["C", 0.6677, 0.6684, 0.5794], ["C", 0.8278, 0.0012, 0.5806], ["C", 0.6638, 0.1686, 0.58], ["C", 0.8307, 0.4998, 0.58], ["C", 0.9973, 0.8387, 0.5808], ["C", 0.9963, 0.3331, 0.5818], ["Si", 0.1667, 0.6678, 0.539], ["Si", 0.3331, 0.0016, 0.5396], ["Si", 0.1669, 0.1683, 0.5405], ["Si", 0.3333, 0.501, 0.5398], ["Si", 0.4994, 0.8334, 0.5394], ["Si", 0.5, 0.3337, 0.5393], ["Si", 0.6671, 0.6669, 0.5391], ["Si", 0.8324, 0.0002, 0.5397], ["Si", 0.6664, 0.167, 0.5392], ["Si", 0.8324, 0.4997, 0.5392], ["Si", 0.9994, 0.8345, 0.5397], ["Si", 0.9992, 0.3325, 0.54], ["C", 0.1667, 0.5, 0.5259], ["C", 0.3333, 0.8333, 0.5259], ["C", 0.1667, 1.0, 0.5259], ["C", 0.3333, 0.3333, 0.5259], ["C", 0.5, 0.6667, 0.5259], ["C", 0.5, 0.1667, 0.5259], ["C", 0.6667, 0.5, 0.5259], ["C", 0.8333, 0.8333, 0.5259], ["C", 0.6667, 1.0, 0.5259], ["C", 0.8333, 0.3333, 0.5259], ["C", 0.0, 0.6667, 0.5259], ["C", 0.0, 0.1667, 0.5259], ["Si", 0.1667, 0.5, 0.4848], ["Si", 0.3333, 0.8333, 0.4848], ["Si", 0.1667, 1.0, 0.4848], ["Si", 0.3333, 0.3333, 0.4848], ["Si", 0.5, 0.6667, 0.4848], ["Si", 0.5, 0.1667, 0.4848], ["Si", 0.6667, 0.5, 0.4848], ["Si", 0.8333, 0.8333, 0.4848], ["Si", 0.6667, 1.0, 0.4848], ["Si", 0.8333, 0.3333, 0.4848], ["Si", 0.0, 0.6667, 0.4848], ["Si", 0.0, 0.1667, 0.4848], ["C", 0.1667, 0.6667, 0.4712], ["C", 0.3333, 0.0, 0.4712], ["C", 0.1667, 0.1667, 0.4712], ["C", 0.3333, 0.5, 0.4712], ["C", 0.5, 0.8333, 0.4712], ["C", 0.5, 0.3333, 0.4712], ["C", 0.6667, 0.6667, 0.4712], ["C", 0.8333, 0.0, 0.4712], ["C", 0.6667, 0.1667, 0.4712], ["C", 0.8333, 0.5, 0.4712], ["C", 0.0, 0.8333, 0.4712], ["C", 0.0, 0.3333, 0.4712], ["Si", 0.1667, 0.6667, 0.4303], ["Si", 0.3333, 0.0, 0.4303], ["Si", 0.1667, 0.1667, 0.4303], ["Si", 0.3333, 0.5, 0.4303], ["Si", 0.5, 0.8333, 0.4303], ["Si", 0.5, 0.3333, 0.4303], ["Si", 0.6667, 0.6667, 0.4303], ["Si", 0.8333, 0.0, 0.4303], ["Si", 0.6667, 0.1667, 0.4303], ["Si", 0.8333, 0.5, 0.4303], ["Si", 0.0, 0.8333, 0.4303], ["Si", 0.0, 0.3333, 0.4303], ["C", 1.0, 0.5, 0.4167], ["C", 0.1667, 0.8333, 0.4167], ["C", 0.0, 0.0, 0.4167], ["C", 0.1667, 0.3333, 0.4167], ["C", 0.3333, 0.6667, 0.4167], ["C", 0.3333, 0.1667, 0.4167], ["C", 0.5, 0.5, 0.4167], ["C", 0.6667, 0.8333, 0.4167], ["C", 0.5, 1.0, 0.4167], ["C", 0.6667, 0.3333, 0.4167], ["C", 0.8333, 0.6667, 0.4167], ["C", 0.8333, 0.1667, 0.4167], ["Si", 1.0, 0.5, 0.3757], ["Si", 0.1667, 0.8333, 0.3757], ["Si", 0.0, 0.0, 0.3757], ["Si", 0.1667, 0.3333, 0.3757], ["Si", 0.3333, 0.6667, 0.3757], ["Si", 0.3333, 0.1667, 0.3757], ["Si", 0.5, 0.5, 0.3757], ["Si", 0.6667, 0.8333, 0.3757], ["Si", 0.5, 1.0, 0.3757], ["Si", 0.6667, 0.3333, 0.3757], ["Si", 0.8333, 0.6667, 0.3757], ["Si", 0.8333, 0.1667, 0.3757], ["C", 0.1667, 0.6667, 0.362], ["C", 0.3333, 0.0, 0.362], ["C", 0.1667, 0.1667, 0.362], ["C", 0.3333, 0.5, 0.362], ["C", 0.5, 0.8333, 0.362], ["C", 0.5, 0.3333, 0.362], ["C", 0.6667, 0.6667, 0.362], ["C", 0.8333, 0.0, 0.362], ["C", 0.6667, 0.1667, 0.362], ["C", 0.8333, 0.5, 0.362], ["C", 0.0, 0.8333, 0.362], ["C", 0.0, 0.3333, 0.362], ["H", 0.1667, 0.6667, 0.3388], ["H", 0.3333, 0.0, 0.3388], ["H", 0.1667, 0.1667, 0.3388], ["H", 0.3333, 0.5, 0.3388], ["H", 0.5, 0.8333, 0.3388], ["H", 0.5, 0.3333, 0.3388], ["H", 0.6667, 0.6667, 0.3388], ["H", 0.8333, 0.0, 0.3388], ["H", 0.6667, 0.1667, 0.3388], ["H", 0.8333, 0.5, 0.3388], ["H", 0.0, 0.8333, 0.3388], ["H", 0.0, 0.3333, 0.3388], ["Si", 0.0024, 0.5064, 0.0005], ["Si", 0.1713, 0.8361, 0.9987], ["Si", 0.9993, 0.9994, 0.9983], ["Si", 0.1683, 0.3367, 0.9996], ["Si", 0.337, 0.6642, 0.002], ["Si", 0.3327, 0.1738, 0.9978], ["Si", 0.4986, 0.4997, 0.0028], ["Si", 0.6713, 0.8312, 0.9995], ["Si", 0.503, 0.003, 0.0074], ["Si", 0.6622, 0.3317, 0.9999], ["Si", 0.8311, 0.6638, 0.0006], ["Si", 0.8333, 0.1744, 0.9967], ["C", 0.1716, 0.671, 0.014], ["C", 0.3348, 0.0051, 0.012], ["C", 0.165, 0.1659, 0.0129], ["C", 0.3336, 0.5006, 0.0159], ["C", 0.5042, 0.8347, 0.0132], ["C", 0.498, 0.3325, 0.0141], ["C", 0.668, 0.6666, 0.0149], ["C", 0.8333, 0.0038, 0.0115], ["C", 0.6682, 0.1685, 0.0144], ["C", 0.8324, 0.4988, 0.0135], ["C", 0.0021, 0.8325, 0.0126], ["C", 0.0004, 0.337, 0.0124], ["Si", 0.1668, 0.6669, 0.0548], ["Si", 0.3327, 0.0014, 0.0548], ["Si", 0.1663, 0.1666, 0.0539], ["Si", 0.3326, 0.4995, 0.0555], ["Si", 0.5013, 0.8332, 0.0553], ["Si", 0.4992, 0.3329, 0.0547], ["Si", 0.6675, 0.6669, 0.0552], ["Si", 0.8339, 0.0013, 0.0535], ["Si", 0.6678, 0.1675, 0.0554], ["Si", 0.8331, 0.4999, 0.0545], ["Si", 0.0004, 0.8331, 0.054], ["Si", 0.0001, 0.3337, 0.0539], ["C", 0.1667, 0.5, 0.0681], ["C", 0.3333, 0.8333, 0.0681], ["C", 0.1667, 1.0, 0.0681], ["C", 0.3333, 0.3333, 0.0681], ["C", 0.5, 0.6667, 0.0681], ["C", 0.5, 0.1667, 0.0681], ["C", 0.6667, 0.5, 0.0681], ["C", 0.8333, 0.8333, 0.0681], ["C", 0.6667, 1.0, 0.0681], ["C", 0.8333, 0.3333, 0.0681], ["C", 0.0, 0.6667, 0.0681], ["C", 0.0, 0.1667, 0.0681], ["Si", 0.1667, 0.5, 0.1091], ["Si", 0.3333, 0.8333, 0.1091], ["Si", 0.1667, 1.0, 0.1091], ["Si", 0.3333, 0.3333, 0.1091], ["Si", 0.5, 0.6667, 0.1091], ["Si", 0.5, 0.1667, 0.1091], ["Si", 0.6667, 0.5, 0.1091], ["Si", 0.8333, 0.8333, 0.1091], ["Si", 0.6667, 1.0, 0.1091], ["Si", 0.8333, 0.3333, 0.1091], ["Si", 0.0, 0.6667, 0.1091], ["Si", 0.0, 0.1667, 0.1091], ["C", 0.1667, 0.6667, 0.1228], ["C", 0.3333, 0.0, 0.1228], ["C", 0.1667, 0.1667, 0.1228], ["C", 0.3333, 0.5, 0.1228], ["C", 0.5, 0.8333, 0.1228], ["C", 0.5, 0.3333, 0.1228], ["C", 0.6667, 0.6667, 0.1228], ["C", 0.8333, 0.0, 0.1228], ["C", 0.6667, 0.1667, 0.1228], ["C", 0.8333, 0.5, 0.1228], ["C", 0.0, 0.8333, 0.1228], ["C", 0.0, 0.3333, 0.1228], ["Si", 0.1667, 0.6667, 0.1637], ["Si", 0.3333, 0.0, 0.1637], ["Si", 0.1667, 0.1667, 0.1637], ["Si", 0.3333, 0.5, 0.1637], ["Si", 0.5, 0.8333, 0.1637], ["Si", 0.5, 0.3333, 0.1637], ["Si", 0.6667, 0.6667, 0.1637], ["Si", 0.8333, 0.0, 0.1637], ["Si", 0.6667, 0.1667, 0.1637], ["Si", 0.8333, 0.5, 0.1637], ["Si", 0.0, 0.8333, 0.1637], ["Si", 0.0, 0.3333, 0.1637], ["C", 1.0, 0.5, 0.1773], ["C", 0.1667, 0.8333, 0.1773], ["C", 0.0, 0.0, 0.1773], ["C", 0.1667, 0.3333, 0.1773], ["C", 0.3333, 0.6667, 0.1773], ["C", 0.3333, 0.1667, 0.1773], ["C", 0.5, 0.5, 0.1773], ["C", 0.6667, 0.8333, 0.1773], ["C", 0.5, 1.0, 0.1773], ["C", 0.6667, 0.3333, 0.1773], ["C", 0.8333, 0.6667, 0.1773], ["C", 0.8333, 0.1667, 0.1773], ["Si", 1.0, 0.5, 0.2183], ["Si", 0.1667, 0.8333, 0.2183], ["Si", 0.0, 0.0, 0.2183], ["Si", 0.1667, 0.3333, 0.2183], ["Si", 0.3333, 0.6667, 0.2183], ["Si", 0.3333, 0.1667, 0.2183], ["Si", 0.5, 0.5, 0.2183], ["Si", 0.6667, 0.8333, 0.2183], ["Si", 0.5, 1.0, 0.2183], ["Si", 0.6667, 0.3333, 0.2183], ["Si", 0.8333, 0.6667, 0.2183], ["Si", 0.8333, 0.1667, 0.2183], ["C", 0.1667, 0.6667, 0.232], ["C", 0.3333, 0.0, 0.232], ["C", 0.1667, 0.1667, 0.232], ["C", 0.3333, 0.5, 0.232], ["C", 0.5, 0.8333, 0.232], ["C", 0.5, 0.3333, 0.232], ["C", 0.6667, 0.6667, 0.232], ["C", 0.8333, 0.0, 0.232], ["C", 0.6667, 0.1667, 0.232], ["C", 0.8333, 0.5, 0.232], ["C", 0.0, 0.8333, 0.232], ["C", 0.0, 0.3333, 0.232], ["H", 0.1667, 0.6667, 0.2552], ["H", 0.3333, 0.0, 0.2552], ["H", 0.1667, 0.1667, 0.2552], ["H", 0.3333, 0.5, 0.2552], ["H", 0.5, 0.8333, 0.2552], ["H", 0.5, 0.3333, 0.2552], ["H", 0.6667, 0.6667, 0.2552], ["H", 0.8333, 0.0, 0.2552], ["H", 0.6667, 0.1667, 0.2552], ["H", 0.8333, 0.5, 0.2552], ["H", 0.0, 0.8333, 0.2552], ["H", 0.0, 0.3333, 0.2552], ["Be", 0.3322, 0.3582, 0.9536], ["O", 0.175, 0.8357, 0.8205], ["O", 0.1926, 0.3518, 0.9655], ["O", 0.7964, 0.9422, 0.6812], ["Be", 0.4314, 0.0388, 0.7608], ["Be", 0.6308, 0.8198, 0.6873], ["O", 0.2296, 0.0931, 0.8389], ["O", 0.0919, 0.0863, 0.7346], ["Al", 0.1945, 0.9892, 0.8027], ["O", 0.8222, 0.6589, 0.9644], ["Al", 0.66, 0.1848, 0.8426], ["O", 0.9624, 0.3761, 0.8087], ["Al", 0.8569, 0.8286, 0.9433], ["O", 0.7807, 0.8716, 0.9137], ["O", 0.0538, 0.9599, 0.6837], ["O", 0.462, 0.561, 0.8343], ["O", 0.9111, 0.0426, 0.8242], ["O", 0.2962, 0.059, 0.7706], ["O", 0.9972, 0.2188, 0.6733], ["O", 0.2975, 0.5323, 0.8869], ["Al", 0.1215, 0.8646, 0.6642], ["Be", 0.5347, 0.6444, 0.9518], ["Al", 0.9792, 0.0267, 0.7646], ["Al", 0.0534, 0.785, 0.8508], ["Be", 0.1603, 0.5315, 0.6422], ["O", 0.1133, 0.4365, 0.7508], ["O", 0.838, 0.6531, 0.6288], ["O", 0.8295, 0.4175, 0.9231], ["O", 0.2723, 0.0538, 0.9076], ["O", 0.3427, 0.338, 0.9198], ["O", 0.4821, 0.4979, 0.9677], ["O", 0.8099, 0.7689, 0.7211], ["O", 0.0237, 0.5783, 0.7227], ["O", 0.4898, 0.4831, 0.7228], ["O", 0.6474, 0.3102, 0.6298], ["Be", 0.4958, 0.3482, 0.6426], ["O", 0.5738, 0.4636, 0.7833], ["O", 0.9638, 0.1103, 0.8785], ["Al", 0.2851, 0.4961, 0.849], ["O", 0.3464, 0.6675, 0.9664], ["Be", 0.9714, 0.3464, 0.676], ["O", 0.1286, 0.3111, 0.8472], ["O", 0.3108, 0.6841, 0.6308], ["O", 0.739, 0.482, 0.7148], ["O", 0.2772, 0.3048, 0.7609], ["O", 0.2057, 0.8503, 0.8754], ["Al", 0.3873, 0.8536, 0.6517], ["O", 0.452, 0.6156, 0.7775], ["O", 0.8514, 0.472, 0.7679], ["Be", 0.0082, 0.5556, 0.6888], ["Be", 0.4129, 0.3571, 0.6981], ["Be", 0.3817, 0.4869, 0.9075], ["O", 0.3404, 0.1714, 0.7132], ["O", 0.258, 0.3117, 0.6853], ["O", 0.021, 0.5495, 0.965], ["O", 0.593, 0.1653, 0.6782], ["O", 0.2518, 0.6485, 0.8456], ["Be", 0.6109, 0.7055, 0.8406], ["O", 0.5228, 0.5042, 0.6287], ["O", 0.8452, 0.2745, 0.859], ["Be", 0.6305, 0.1582, 0.6437], ["O", 0.8193, 0.2002, 0.963], ["Al", 0.425, 0.0781, 0.6973], ["O", 0.8656, 0.399, 0.6786], ["O", 0.5193, 0.625, 0.9194], ["O", 0.4875, 0.8361, 0.6795], ["Be", 0.7292, 0.832, 0.7406], ["O", 0.1682, 0.8485, 0.6284], ["Be", 0.5576, 0.5952, 0.802], ["Al", 0.8932, 0.1806, 0.807], ["Al", 0.2007, 0.6736, 0.9517], ["O", 0.4509, 0.9985, 0.7279], ["Al", 0.3211, 0.0457, 0.8686], ["O", 0.1969, 0.8345, 0.9631], ["O", 0.7027, 0.7338, 0.8135], ["O", 0.0185, 0.9367, 0.7918], ["Al", 0.1597, 0.1348, 0.6991], ["Be", 0.8702, 0.5201, 0.7349], ["O", 0.496, 0.1076, 0.8588], ["Be", 0.8322, 0.8798, 0.8024], ["Be", 0.9431, 0.6114, 0.6423], ["O", 0.3121, 0.6972, 0.7348], ["O", 0.9606, 0.6024, 0.8488], ["O", 0.6063, 0.8249, 0.7238], ["O", 0.6573, 0.3188, 0.9657], ["Be", 0.3168, 0.1874, 0.9276], ["O", 0.455, 0.9082, 0.78], ["O", 0.3583, 0.207, 0.6306], ["Be", 0.589, 0.0533, 0.7892], ["Al", 0.4571, 0.8426, 0.7171], ["Al", 0.1611, 0.858, 0.9139], ["O", 0.1748, 0.3872, 0.6312], ["O", 0.5806, 0.1813, 0.7743], ["Be", 0.2046, 0.7078, 0.8199], ["Al", 0.3642, 0.7184, 0.7722], ["Al", 0.6632, 0.5965, 0.707], ["O", 0.3025, 0.9284, 0.6757], ["O", 0.9973, 0.1934, 0.776], ["Al", 0.8855, 0.4313, 0.8374], ["O", 0.7054, 0.3539, 0.824], ["Al", 0.8497, 0.9205, 0.878], ["Al", 0.6884, 0.3568, 0.6848], ["O", 0.3301, 0.1939, 0.9627], ["O", 0.6232, 0.6703, 0.6771], ["Be", 0.162, 0.3447, 0.6655], ["O", 0.189, 0.6395, 0.7896], ["Be", 0.1351, 0.3118, 0.7605], ["O", 0.0128, 0.5244, 0.6279], ["O", 0.6648, 0.7947, 0.9646], ["Al", 0.2917, 0.7062, 0.8841], ["O", 0.6512, 0.8037, 0.6286], ["O", 0.7008, 0.0987, 0.8135], ["O", 0.7903, 0.1441, 0.6312], ["O", 0.1799, 0.6944, 0.9156], ["O", 0.9805, 0.8937, 0.8606], ["Al", 0.069, 0.1055, 0.8471], ["Al", 0.8778, 0.0633, 0.6527], ["Be", 0.2638, 0.1552, 0.7483], ["O", 0.1272, 0.4913, 0.6759], ["Al", 0.6698, 0.3666, 0.7861], ["Al", 0.5904, 0.7902, 0.9009], ["O", 0.9817, 0.0192, 0.6298], ["Al", 0.4439, 0.4646, 0.7591], ["Be", 0.6145, 0.6593, 0.6445], ["O", 0.5379, 0.3784, 0.676], ["O", 0.9722, 0.7655, 0.9223], ["Be", 0.9757, 0.2496, 0.8665], ["Be", 0.8861, 0.8813, 0.6953], ["Be", 0.1592, 0.5668, 0.7295], ["Al", 0.9005, 0.5827, 0.9383], ["O", 0.0099, 0.6812, 0.6716], ["O", 0.6685, 0.8089, 0.866], ["O", 0.7941, 0.912, 0.7689], ["O", 0.5022, 0.0053, 0.6291], ["O", 0.9843, 0.9751, 0.9636], ["Al", 0.0234, 0.4849, 0.7772], ["O", 0.4595, 0.8369, 0.8972], ["Be", 0.7705, 0.3024, 0.9469]]}, "structure_after_r2scan": {"lattice_angstrom": [[9.228, 5.328, 0.0], [-9.228, 5.328, 0.0], [0.0, 0.0, 46.136]], "sites_fractional": [["Si", 0.9992, 0.5019, 0.5926], ["Si", 0.1634, 0.8374, 0.5932], ["Si", 0.9959, 0.0041, 0.5948], ["Si", 0.1684, 0.3403, 0.5957], ["Si", 0.3303, 0.6708, 0.5938], ["Si", 0.3362, 0.1735, 0.5958], ["Si", 0.5041, 0.5006, 0.593], ["Si", 0.6639, 0.827, 0.5939], ["Si", 0.4974, 0.9995, 0.5927], ["Si", 0.6637, 0.3301, 0.5934], ["Si", 0.8326, 0.6651, 0.5935], ["Si", 0.8243, 0.161, 0.5946], ["C", 0.1653, 0.6695, 0.5795], ["C", 0.3323, 0.0034, 0.5809], ["C", 0.167, 0.1711, 0.5822], ["C", 0.3349, 0.5042, 0.5815], ["C", 0.4983, 0.833, 0.5806], ["C", 0.5005, 0.3341, 0.5795], ["C", 0.6677, 0.6657, 0.5792], ["C", 0.8282, 0.9985, 0.5804], ["C", 0.664, 0.1653, 0.5798], ["C", 0.8313, 0.4974, 0.5801], ["C", 0.9971, 0.8366, 0.5806], ["C", 0.9967, 0.331, 0.5819], ["Si", 0.1667, 0.6674, 0.5391], ["Si", 0.3331, 0.0011, 0.5397], ["Si", 0.167, 0.1678, 0.5404], ["Si", 0.3337, 0.5007, 0.5399], ["Si", 0.4995, 0.8329, 0.5395], ["Si", 0.5001, 0.3333, 0.5392], ["Si", 0.6672, 0.6665, 0.5391], ["Si", 0.8322, 0.9995, 0.5397], ["Si", 0.6663, 0.1664, 0.5391], ["Si", 0.8325, 0.4992, 0.5393], ["Si", 0.9992, 0.8341, 0.5397], ["Si", 0.9991, 0.332, 0.54], ["C", 0.1667, 0.5, 0.5259], ["C", 0.3333, 0.8333, 0.5259], ["C", 0.1667, 1.0, 0.5259], ["C", 0.3333, 0.3333, 0.5259], ["C", 0.5, 0.6667, 0.5259], ["C", 0.5, 0.1667, 0.5259], ["C", 0.6667, 0.5, 0.5259], ["C", 0.8333, 0.8333, 0.5259], ["C", 0.6667, 1.0, 0.5259], ["C", 0.8333, 0.3333, 0.5259], ["C", 0.0, 0.6667, 0.5259], ["C", 0.0, 0.1667, 0.5259], ["Si", 0.1667, 0.5, 0.4848], ["Si", 0.3333, 0.8333, 0.4848], ["Si", 0.1667, 1.0, 0.4848], ["Si", 0.3333, 0.3333, 0.4848], ["Si", 0.5, 0.6667, 0.4848], ["Si", 0.5, 0.1667, 0.4848], ["Si", 0.6667, 0.5, 0.4848], ["Si", 0.8333, 0.8333, 0.4848], ["Si", 0.6667, 1.0, 0.4848], ["Si", 0.8333, 0.3333, 0.4848], ["Si", 0.0, 0.6667, 0.4848], ["Si", 0.0, 0.1667, 0.4848], ["C", 0.1667, 0.6667, 0.4712], ["C", 0.3333, 0.0, 0.4712], ["C", 0.1667, 0.1667, 0.4712], ["C", 0.3333, 0.5, 0.4712], ["C", 0.5, 0.8333, 0.4712], ["C", 0.5, 0.3333, 0.4712], ["C", 0.6667, 0.6667, 0.4712], ["C", 0.8333, 0.0, 0.4712], ["C", 0.6667, 0.1667, 0.4712], ["C", 0.8333, 0.5, 0.4712], ["C", 0.0, 0.8333, 0.4712], ["C", 0.0, 0.3333, 0.4712], ["Si", 0.1667, 0.6667, 0.4303], ["Si", 0.3333, 0.0, 0.4303], ["Si", 0.1667, 0.1667, 0.4303], ["Si", 0.3333, 0.5, 0.4303], ["Si", 0.5, 0.8333, 0.4303], ["Si", 0.5, 0.3333, 0.4303], ["Si", 0.6667, 0.6667, 0.4303], ["Si", 0.8333, 0.0, 0.4303], ["Si", 0.6667, 0.1667, 0.4303], ["Si", 0.8333, 0.5, 0.4303], ["Si", 0.0, 0.8333, 0.4303], ["Si", 0.0, 0.3333, 0.4303], ["C", 1.0, 0.5, 0.4167], ["C", 0.1667, 0.8333, 0.4167], ["C", 0.0, 0.0, 0.4167], ["C", 0.1667, 0.3333, 0.4167], ["C", 0.3333, 0.6667, 0.4167], ["C", 0.3333, 0.1667, 0.4167], ["C", 0.5, 0.5, 0.4167], ["C", 0.6667, 0.8333, 0.4167], ["C", 0.5, 1.0, 0.4167], ["C", 0.6667, 0.3333, 0.4167], ["C", 0.8333, 0.6667, 0.4167], ["C", 0.8333, 0.1667, 0.4167], ["Si", 1.0, 0.5, 0.3757], ["Si", 0.1667, 0.8333, 0.3757], ["Si", 0.0, 0.0, 0.3757], ["Si", 0.1667, 0.3333, 0.3757], ["Si", 0.3333, 0.6667, 0.3757], ["Si", 0.3333, 0.1667, 0.3757], ["Si", 0.5, 0.5, 0.3757], ["Si", 0.6667, 0.8333, 0.3757], ["Si", 0.5, 1.0, 0.3757], ["Si", 0.6667, 0.3333, 0.3757], ["Si", 0.8333, 0.6667, 0.3757], ["Si", 0.8333, 0.1667, 0.3757], ["C", 0.1667, 0.6667, 0.362], ["C", 0.3333, 0.0, 0.362], ["C", 0.1667, 0.1667, 0.362], ["C", 0.3333, 0.5, 0.362], ["C", 0.5, 0.8333, 0.362], ["C", 0.5, 0.3333, 0.362], ["C", 0.6667, 0.6667, 0.362], ["C", 0.8333, 0.0, 0.362], ["C", 0.6667, 0.1667, 0.362], ["C", 0.8333, 0.5, 0.362], ["C", 0.0, 0.8333, 0.362], ["C", 0.0, 0.3333, 0.362], ["H", 0.1667, 0.6667, 0.3388], ["H", 0.3333, 0.0, 0.3388], ["H", 0.1667, 0.1667, 0.3388], ["H", 0.3333, 0.5, 0.3388], ["H", 0.5, 0.8333, 0.3388], ["H", 0.5, 0.3333, 0.3388], ["H", 0.6667, 0.6667, 0.3388], ["H", 0.8333, 0.0, 0.3388], ["H", 0.6667, 0.1667, 0.3388], ["H", 0.8333, 0.5, 0.3388], ["H", 0.0, 0.8333, 0.3388], ["H", 0.0, 0.3333, 0.3388], ["Si", 0.0019, 0.504, 0.0006], ["Si", 0.1714, 0.8335, 0.9987], ["Si", 0.9996, 0.9974, 0.9981], ["Si", 0.1687, 0.334, 0.9993], ["Si", 0.3368, 0.6621, 0.0019], ["Si", 0.3326, 0.1702, 0.9981], ["Si", 0.4981, 0.4967, 0.0026], ["Si", 0.6706, 0.8284, 0.9991], ["Si", 0.5028, 0.001, 0.0071], ["Si", 0.6624, 0.3299, 0.9998], ["Si", 0.8311, 0.6619, 0.0006], ["Si", 0.8328, 0.1714, 0.9966], ["C", 0.1708, 0.6684, 0.0141], ["C", 0.3345, 0.0023, 0.0123], ["C", 0.1648, 0.1636, 0.0129], ["C", 0.3335, 0.4983, 0.0157], ["C", 0.5042, 0.833, 0.0131], ["C", 0.4981, 0.3303, 0.0141], ["C", 0.6676, 0.6643, 0.0147], ["C", 0.8332, 0.0015, 0.0113], ["C", 0.6679, 0.1665, 0.0143], ["C", 0.8324, 0.4974, 0.0136], ["C", 0.002, 0.8308, 0.0125], ["C", 0.0007, 0.335, 0.0121], ["Si", 0.1667, 0.6664, 0.0547], ["Si", 0.3328, 0.001, 0.0548], ["Si", 0.1662, 0.1662, 0.0538], ["Si", 0.3324, 0.499, 0.0553], ["Si", 0.5014, 0.8332, 0.0552], ["Si", 0.4992, 0.3326, 0.0546], ["Si", 0.6674, 0.6664, 0.0549], ["Si", 0.8337, 0.0008, 0.0533], ["Si", 0.6675, 0.167, 0.0552], ["Si", 0.833, 0.4996, 0.0545], ["Si", 0.0005, 0.8326, 0.0539], ["Si", 0.0003, 0.3332, 0.0537], ["C", 0.1667, 0.5, 0.0681], ["C", 0.3333, 0.8333, 0.0681], ["C", 0.1667, 1.0, 0.0681], ["C", 0.3333, 0.3333, 0.0681], ["C", 0.5, 0.6667, 0.0681], ["C", 0.5, 0.1667, 0.0681], ["C", 0.6667, 0.5, 0.0681], ["C", 0.8333, 0.8333, 0.0681], ["C", 0.6667, 1.0, 0.0681], ["C", 0.8333, 0.3333, 0.0681], ["C", 0.0, 0.6667, 0.0681], ["C", 0.0, 0.1667, 0.0681], ["Si", 0.1667, 0.5, 0.1091], ["Si", 0.3333, 0.8333, 0.1091], ["Si", 0.1667, 1.0, 0.1091], ["Si", 0.3333, 0.3333, 0.1091], ["Si", 0.5, 0.6667, 0.1091], ["Si", 0.5, 0.1667, 0.1091], ["Si", 0.6667, 0.5, 0.1091], ["Si", 0.8333, 0.8333, 0.1091], ["Si", 0.6667, 1.0, 0.1091], ["Si", 0.8333, 0.3333, 0.1091], ["Si", 0.0, 0.6667, 0.1091], ["Si", 0.0, 0.1667, 0.1091], ["C", 0.1667, 0.6667, 0.1228], ["C", 0.3333, 0.0, 0.1228], ["C", 0.1667, 0.1667, 0.1228], ["C", 0.3333, 0.5, 0.1228], ["C", 0.5, 0.8333, 0.1228], ["C", 0.5, 0.3333, 0.1228], ["C", 0.6667, 0.6667, 0.1228], ["C", 0.8333, 0.0, 0.1228], ["C", 0.6667, 0.1667, 0.1228], ["C", 0.8333, 0.5, 0.1228], ["C", 0.0, 0.8333, 0.1228], ["C", 0.0, 0.3333, 0.1228], ["Si", 0.1667, 0.6667, 0.1637], ["Si", 0.3333, 0.0, 0.1637], ["Si", 0.1667, 0.1667, 0.1637], ["Si", 0.3333, 0.5, 0.1637], ["Si", 0.5, 0.8333, 0.1637], ["Si", 0.5, 0.3333, 0.1637], ["Si", 0.6667, 0.6667, 0.1637], ["Si", 0.8333, 0.0, 0.1637], ["Si", 0.6667, 0.1667, 0.1637], ["Si", 0.8333, 0.5, 0.1637], ["Si", 0.0, 0.8333, 0.1637], ["Si", 0.0, 0.3333, 0.1637], ["C", 1.0, 0.5, 0.1773], ["C", 0.1667, 0.8333, 0.1773], ["C", 0.0, 0.0, 0.1773], ["C", 0.1667, 0.3333, 0.1773], ["C", 0.3333, 0.6667, 0.1773], ["C", 0.3333, 0.1667, 0.1773], ["C", 0.5, 0.5, 0.1773], ["C", 0.6667, 0.8333, 0.1773], ["C", 0.5, 1.0, 0.1773], ["C", 0.6667, 0.3333, 0.1773], ["C", 0.8333, 0.6667, 0.1773], ["C", 0.8333, 0.1667, 0.1773], ["Si", 1.0, 0.5, 0.2183], ["Si", 0.1667, 0.8333, 0.2183], ["Si", 0.0, 0.0, 0.2183], ["Si", 0.1667, 0.3333, 0.2183], ["Si", 0.3333, 0.6667, 0.2183], ["Si", 0.3333, 0.1667, 0.2183], ["Si", 0.5, 0.5, 0.2183], ["Si", 0.6667, 0.8333, 0.2183], ["Si", 0.5, 1.0, 0.2183], ["Si", 0.6667, 0.3333, 0.2183], ["Si", 0.8333, 0.6667, 0.2183], ["Si", 0.8333, 0.1667, 0.2183], ["C", 0.1667, 0.6667, 0.232], ["C", 0.3333, 0.0, 0.232], ["C", 0.1667, 0.1667, 0.232], ["C", 0.3333, 0.5, 0.232], ["C", 0.5, 0.8333, 0.232], ["C", 0.5, 0.3333, 0.232], ["C", 0.6667, 0.6667, 0.232], ["C", 0.8333, 0.0, 0.232], ["C", 0.6667, 0.1667, 0.232], ["C", 0.8333, 0.5, 0.232], ["C", 0.0, 0.8333, 0.232], ["C", 0.0, 0.3333, 0.232], ["H", 0.1667, 0.6667, 0.2552], ["H", 0.3333, 0.0, 0.2552], ["H", 0.1667, 0.1667, 0.2552], ["H", 0.3333, 0.5, 0.2552], ["H", 0.5, 0.8333, 0.2552], ["H", 0.5, 0.3333, 0.2552], ["H", 0.6667, 0.6667, 0.2552], ["H", 0.8333, 0.0, 0.2552], ["H", 0.6667, 0.1667, 0.2552], ["H", 0.8333, 0.5, 0.2552], ["H", 0.0, 0.8333, 0.2552], ["H", 0.0, 0.3333, 0.2552], ["Be", 0.3323, 0.3484, 0.9535], ["O", 0.1822, 0.8181, 0.8199], ["O", 0.1933, 0.345, 0.9651], ["O", 0.8049, 0.937, 0.6813], ["Be", 0.4387, 0.021, 0.7606], ["Be", 0.6412, 0.8108, 0.6872], ["O", 0.2353, 0.0759, 0.8384], ["O", 0.1008, 0.0663, 0.7346], ["Al", 0.2012, 0.9711, 0.8022], ["O", 0.8229, 0.6559, 0.9642], ["Al", 0.6678, 0.1671, 0.8423], ["O", 0.9696, 0.3567, 0.8077], ["Al", 0.8643, 0.8256, 0.9431], ["O", 0.7866, 0.8619, 0.9132], ["O", 0.0607, 0.9517, 0.6829], ["O", 0.4685, 0.544, 0.8342], ["O", 0.921, 0.0278, 0.8233], ["O", 0.3044, 0.0429, 0.7704], ["O", 0.0026, 0.2166, 0.6719], ["O", 0.3027, 0.5206, 0.8869], ["Al", 0.1268, 0.8531, 0.6644], ["Be", 0.5439, 0.6377, 0.9513], ["Al", 0.9862, 0.0077, 0.7642], ["Al", 0.0602, 0.7675, 0.85], ["Be", 0.1628, 0.5282, 0.6434], ["O", 0.1156, 0.418, 0.7491], ["O", 0.8351, 0.6489, 0.6287], ["O", 0.829, 0.4117, 0.9227], ["O", 0.279, 0.0442, 0.9072], ["O", 0.3459, 0.3276, 0.9198], ["O", 0.4827, 0.4915, 0.9674], ["O", 0.8191, 0.7588, 0.7203], ["O", 0.0291, 0.5708, 0.7234], ["O", 0.4948, 0.4726, 0.7218], ["O", 0.6461, 0.3033, 0.6292], ["Be", 0.5056, 0.3418, 0.6419], ["O", 0.5781, 0.4437, 0.7826], ["O", 0.9723, 0.0927, 0.8779], ["Al", 0.2923, 0.482, 0.8491], ["O", 0.3443, 0.663, 0.9665], ["Be", 0.9853, 0.3483, 0.6766], ["O", 0.1376, 0.2967, 0.8473], ["O", 0.3126, 0.6795, 0.6306], ["O", 0.7425, 0.4697, 0.7159], ["O", 0.2831, 0.2889, 0.7598], ["O", 0.212, 0.8387, 0.8749], ["Al", 0.4, 0.8452, 0.6518], ["O", 0.4581, 0.5973, 0.7772], ["O", 0.856, 0.4533, 0.7679], ["Be", 0.0116, 0.5508, 0.6893], ["Be", 0.4211, 0.3498, 0.6969], ["Be", 0.3872, 0.4769, 0.9076], ["O", 0.3505, 0.1578, 0.7132], ["O", 0.2622, 0.2926, 0.6839], ["O", 0.0193, 0.5459, 0.9649], ["O", 0.5969, 0.1554, 0.678], ["O", 0.2607, 0.6355, 0.8454], ["Be", 0.6179, 0.6872, 0.8402], ["O", 0.5288, 0.4991, 0.6284], ["O", 0.8535, 0.2572, 0.8586], ["Be", 0.6339, 0.1528, 0.6432], ["O", 0.8175, 0.1945, 0.9627], ["Al", 0.4313, 0.0617, 0.6974], ["O", 0.8697, 0.3886, 0.6796], ["O", 0.5262, 0.6153, 0.919], ["O", 0.4981, 0.8266, 0.6795], ["Be", 0.7371, 0.8178, 0.7404], ["O", 0.1601, 0.8405, 0.6281], ["Be", 0.5624, 0.5755, 0.8018], ["Al", 0.8991, 0.1617, 0.8057], ["Al", 0.2001, 0.6692, 0.9519], ["O", 0.4561, 0.981, 0.7276], ["Al", 0.3285, 0.0331, 0.8681], ["O", 0.1985, 0.8305, 0.9632], ["O", 0.7095, 0.7135, 0.8132], ["O", 0.0251, 0.9166, 0.7912], ["Al", 0.1724, 0.1192, 0.6997], ["Be", 0.8758, 0.5098, 0.7356], ["O", 0.5022, 0.0929, 0.858], ["Be", 0.8391, 0.8597, 0.802], ["Be", 0.9412, 0.6068, 0.6423], ["O", 0.3184, 0.6793, 0.7343], ["O", 0.9708, 0.5848, 0.8476], ["O", 0.6135, 0.8099, 0.7237], ["O", 0.6596, 0.3188, 0.9656], ["Be", 0.3205, 0.177, 0.9277], ["O", 0.4612, 0.8894, 0.7795], ["O", 0.3605, 0.2041, 0.6303], ["Be", 0.5954, 0.0338, 0.789], ["Al", 0.4636, 0.8259, 0.7171], ["Al", 0.1655, 0.8483, 0.9131], ["O", 0.1777, 0.3821, 0.6311], ["O", 0.5879, 0.1622, 0.7739], ["Be", 0.2118, 0.6905, 0.8192], ["Al", 0.3698, 0.6994, 0.7718], ["Al", 0.6706, 0.5858, 0.7064], ["O", 0.3081, 0.9134, 0.6753], ["O", 0.0028, 0.175, 0.7746], ["Al", 0.8936, 0.4127, 0.8365], ["O", 0.7131, 0.335, 0.8235], ["Al", 0.8574, 0.9034, 0.8773], ["Al", 0.6934, 0.3451, 0.6859], ["O", 0.3305, 0.1859, 0.9628], ["O", 0.6364, 0.6639, 0.6765], ["Be", 0.1652, 0.3096, 0.6617], ["O", 0.1949, 0.6199, 0.7891], ["Be", 0.1399, 0.2949, 0.7591], ["O", 0.0136, 0.5207, 0.6282], ["O", 0.6647, 0.7908, 0.9642], ["Al", 0.2984, 0.6949, 0.8837], ["O", 0.6549, 0.7994, 0.6286], ["O", 0.7076, 0.0797, 0.8132], ["O", 0.7896, 0.1384, 0.6309], ["O", 0.1885, 0.6884, 0.9155], ["O", 0.9841, 0.8728, 0.8597], ["Al", 0.0769, 0.0914, 0.8464], ["Al", 0.878, 0.0585, 0.6526], ["Be", 0.2716, 0.1385, 0.7485], ["O", 0.1315, 0.5007, 0.6772], ["Al", 0.6752, 0.3475, 0.7858], ["Al", 0.5976, 0.7794, 0.9001], ["O", 0.984, 0.02, 0.6294], ["Al", 0.4503, 0.4481, 0.7584], ["Be", 0.629, 0.655, 0.6436], ["O", 0.5481, 0.3731, 0.6755], ["O", 0.9772, 0.7581, 0.9222], ["Be", 0.9843, 0.2334, 0.8665], ["Be", 0.8938, 0.8723, 0.6946], ["Be", 0.1631, 0.5517, 0.728], ["Al", 0.8979, 0.5751, 0.9385], ["O", 0.0042, 0.6727, 0.6721], ["O", 0.6763, 0.7914, 0.8655], ["O", 0.8009, 0.8949, 0.7689], ["O", 0.5042, 0.9988, 0.629], ["O", 0.9869, 0.9732, 0.9635], ["Al", 0.0293, 0.467, 0.7763], ["O", 0.4681, 0.8265, 0.8954], ["Be", 0.7698, 0.2973, 0.9467]]}, "definitions": "The barrier for holes is the channel's valence edge less the insulator's, and that for electrons is the insulator's conduction edge less the channel's. By our own rule, the glass's valence edge passes over one filled level for every 20 anions, which in oxides usually puts it 0.2 to 0.7 eV under the highest, and with nitrogen can put it further. Its conduction edge passes over up to as many empty levels that are spread over fewer than ten atoms.", "run_times": ["r²SCAN and HSE06 on the channel's crystal (8 atoms): 8 s on 16 vCPUs (Intel Xeon).", "melt, quench and vibrations of the glass with PET-MAD, 6 runs (135 atoms): 2,128 to 3,064 s each on 4 vCPUs (AMD EPYC).", "r²SCAN relaxation of the glass in the DFT code, 6 runs (135 atoms): 170 to 282 s each on 16 vCPUs (AMD EPYC, Intel Xeon).", "levels of the glass in the DFT code, once with HSE06 and twice with dielectric-dependent PBE0, 6 runs (135 atoms): 142 to 281 s each on 16 vCPUs (AMD EPYC, Intel Xeon).", "melt and quench of the insulator on the channel with PET-MAD, 10 runs (306 atoms): 1,136 to 3,053 s each on 16 vCPUs (AMD EPYC, Intel Xeon).", "r²SCAN relaxation of the stack in the DFT code, 10 runs (402 atoms): 158 to 465 s each on 16 vCPUs (Intel Xeon)."]}